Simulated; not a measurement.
{"formula": "Mg3(TeO3)2Cl2", "space_group": "C2/m", "property": "band gap", "method": {"name": "HSE06, without phonons or spin–orbit coupling, but for the values that name the coupling", "program": "dft", "known_error": "In our tests on crystals other than halides to which it gave 4 to 6 eV, HSE06 missed 14 measured band gaps by 0.4 eV on average, nearly always too narrow, and 28 edges of absorption by as much, either way."}, "notes": ["HSE06's band edges were sought on its k-mesh, at points where the ground state's bands lie at or near their edges, and where its own levels pointed to a narrower gap. So a place that symmetry doesn't fix is usually taken from those bands, and is only rough.", "The change that spin–orbit coupling makes to the gap is from HSE06 made self-consistent with it.", "Coordinates of k are in the reciprocal axes of the conventional cell."], "structure": {"cell": {"a": 9.443, "b": 6.505, "c": 7.734, "beta": 110.98}, "sites": [["Mg", "2a", 0, 0, 0], ["Mg", "4i", 0.4324, 0, 0.1503], ["Te", "4i", 0.1543, 0, 0.7245], ["Cl", "4i", 0.2683, 0, 0.3377], ["O", "4i", 0.3592, 0, 0.8679], ["O", "8j", 0.0837, 0.1947, 0.854]], "relaxed_in": "r²SCAN+rVV10", "starting_structure": "a calculated one, made by putting other elements into a structure from the Materials Project or the Crystallography Open Database and relaxing it with the learned potential PET-OMat"}, "values": {"band_gap_eV": 4.81, "gap_type": "indirect, but nearly direct", "valence_top_at": "near k = (0.38, 0.29, −0.31)", "conduction_bottom_at": "near k = (0, 0.35, 0)", "least_direct_gap_eV": 4.82, "least_direct_gap_at": "near k = (0, 0.35, 0)", "band_gap_with_spin_orbit_eV": 4.79, "least_direct_gap_with_spin_orbit_eV": 4.81}, "ground_state": {"method": "r²SCAN+rVV10", "program": "dft", "energy_above_hull_meV_per_atom": 39, "band_gap_eV": 3.94, "band_gap_with_spin_orbit_eV": 3.93, "magnetic_order": "none"}, "run_times": {"this_property": ["HSE06 single point with band energies, 2 runs (13 atoms): 10 s (30 k-points, bands at 7 k-points) and 10 s (18 k-points, bands at 2 k-points) on 16 vCPUs (AMD EPYC).", "HSE06+SOC single point with band energies (13 atoms, 18 k-points, bands at 2 k-points): 40 s on 16 vCPUs (AMD EPYC).", "Together these used 16 vCPU-minutes."]}}